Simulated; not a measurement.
{"formula": "CdInAsS", "space_group": "R3m", "property": "point defect", "of": {"defect": "Mg on In's site"}, "method": {"name": "r²SCAN+rVV10 supercell at one k-point, searched from several starting structures in PBEsol, corrected for its size, and set against HSE06's band edges", "program": "VASP 6.6.1, with our DFT code for the band edges and the permittivity, and pydefect 0.10.1 for the correction", "known_error": "Twenty-four acceptors' levels were 0.26 eV from measured ones on average, and mostly too deep; formation energies were 0.5 eV off for Schottky and Frenkel pairs, nearly all in halides, and a like calculation of neutral oxygen vacancies was 0.8 eV off."}, "notes": ["Charges from +1 to −1 were calculated, in a supercell of 48 atoms whose images lie 11.2 Å apart. There, at one mean-value k-point, away from Γ, VASP relaxed ten defect structures with PBEsol, and then, with r²SCAN+rVV10, the best at each charge that the defect held. A relaxation stops, often at its first step in the second functional, once it is predicted to gain under 4 meV more in the first or 8 meV in the second, and that gain is counted. One that runs out of steps may have up to 50 meV left. The size correction (after Kumagai and Oba) uses a static permittivity of 11.4 to 12.4 by axis.", "Only the nearest neighbours are listed, so longer bonds may be left out."], "caution": "Some of these results are doubtful; see the notes after them.", "structure": {"cell": {"a": 4.232, "c": 20.628}, "sites": [["Cd", "3a", 0, 0, 0], ["In", "3a", 0, 0, 0.4981], ["As", "3a", 0, 0, 0.8733], ["S", "3a", 0, 0, 0.3753]], "relaxed_in": "r²SCAN+rVV10", "starting_structure": "a calculated one, made by putting other elements into a structure from the Materials Project or the Crystallography Open Database and relaxing it with the learned potential PET-OMat"}, "values": {"host_band_gap_eV": 0.91, "stable_charges": [0, -1], "transition_levels": [{"charges": "0/-1", "above_valence_band_eV": 0.04, "below_conduction_band_eV": 0.88, "kind": "shallow acceptor"}], "formation_energy_with_fermi_level_at_valence_band_top_eV": {"0": 1.64, "-1": 1.67}, "formation_energy_with_fermi_level_in_mid_gap_eV": 1.22, "growth_for_these_energies": {"favours_the_defect": "most", "chemical_potentials_from_elements_at_0_K_eV": {"Mg": -2.0, "In": -0.6}, "in_equilibrium_with": ["the phases into which the crystal would decompose, in its place", "solid InAs from the Materials Project", "solid CdS from the Materials Project", "solid CdAs from the Materials Project", "solid MgS from the Materials Project"]}}, "ground_state": {"method": "r²SCAN+rVV10", "program": "our DFT code", "energy_above_hull_meV_per_atom": 20, "magnetic_order": "none"}, "notes_on_the_results": {"notes": ["Aligned by the mean electrostatic potential, HSE06's valence-band top lies 0.19 eV below r²SCAN+rVV10's, and its conduction-band bottom 0.21 eV above r²SCAN+rVV10's, whose gap is 0.52 eV with the supercell's settings. Unless it is said below, a deep level stays put while those edges move, so its depth changes by that edge's shift.", "The level (0/−1) is shallow: no deeper state of its hole was found by a search that began in PBEsol, and a hydrogen-like model with a calculated band mass of 0.38 free-electron masses binds it by roughly 0.036 eV.", "At a charge of −1, it has 1 S at 2.39 Å and 3 As at 2.54 Å, where In had 1 S at 2.53 Å and 3 As at 2.59 Å.", "These energies put the crystal 20 meV per atom above its competing phases of other formulas, which is within the functional's error, so it is taken as level with them, which narrows the chemical potentials' range or fixes them.", "With the Fermi level at the valence-band top, the formation energy is 3.58 eV at a charge of +1. By these runs that charge is never stable, and in a larger cell the defect may not keep it.", "The remaining notes are on the crystal's structure and ground state.", "At its size, the gap in r²SCAN+rVV10 is typically 20 to 40% too narrow, by our tests, and can be under half the real one."]}, "run_times": {"this_property": ["Our DFT code, r²SCAN single point, 2 runs (4 atoms): 3 s (108 k-points) and 4 s (392 k-points) on 4 vCPUs.", "Our DFT code, r²SCAN single point with band energies, 4 runs (4 atoms, 242 k-points): from 5 s (bands at 19 k-points) to 9 s (bands at 150 k-points) on 4 vCPUs (Intel Xeon), summing to 28 s.", "Our DFT code, HSE06 single point with band energies (4 atoms, 196 k-points, bands at 1 k-point): 35 s on 16 vCPUs (AMD EPYC).", "Our DFT code, r²SCAN single point with band energies (4 atoms, 196 k-points, bands at 4 k-points): 7 s on 4 vCPUs (AMD EPYC).", "Our DFT code, r²SCAN DFPT Γ-point phonons, permittivity and Born charges with their ground state (4 atoms, 392 k-points, further k-points of its own for the field's response): 40 s on 16 vCPUs (AMD EPYC).", "pydefect, finite-size charge corrections, 9 runs: 2 to 3 s each on 4 vCPUs (AMD EPYC), summing to 19 s.", "Its runs, timed or not, include those on the perfect crystal, and any on an element, but not those behind its hull of competing phases."]}}